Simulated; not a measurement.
{"material": "Zn(0001) on Al₂O₃(01−12) (corundum structure)", "family": "metal films on oxides and halides", "design": {"metal": "Zn(0001)", "substrate": "Al2O3(01-12)"}, "interface": "Zn(0001) on Al₂O₃(01−12) (corundum structure)", "metal_structure": "hcp", "model": "A clean film on a clean face, at 0 K. It is strained to a common cell with at least six of its atoms to a layer, and never to a smaller one or a multiple of that, even where the two lattices match, so it usually meets the face at many different sites. The work of adhesion is the work to part them, or twice the metal's surface energy if that is less. The contact angle follows from it by the Young–Dupré equation.", "method": "r²SCAN+rVV10 with PAW at 450 eV, in the DFT code. The learned potential PET-MAD searched for the face's reconstruction and the film's placing, and DFT relaxed the lowest that it found, with the ceramic's lower half held and the film's outer layers rigid. There is no dipole correction. Each material's crystal and surface energy, and an insulator's band edges, were calculated once beforehand, and aren't among this design's timed runs.", "check_against_measurements": {"summary": "The work of adhesion was compared with published wetting, mostly read at second hand (Harding 1970, Ogino 1973, Li 1992, Gladkikh 2015, and others). Nearly all is of liquid drops, whose works were divided by 0.78, the median ratio of the liquids' measured tensions to the calculated surface energies. On 46 pairs, changes were 0.73 J/m² off, against 0.84 for predicting none, but changes of substrate alone were no better than predicting none, and Fe, Co and Ni on silica came out about 1 J/m² too low. So the least change is supported only for a change of metal. A single contact angle, fitted to all pairs, does better, at 0.60. Pairs that reacted in the laboratory were left out, though some are allowed here, such as Ti on MgO. The angle was not scored, and the height and the barrier are unchecked. Three pairs that were found later, on Y₂O₃ and BaTiO₃, were missed by 0.4 to 0.6 J/m², and leave those figures nearly as they are. Only 16 of the listed crystals were compared, so the rest are unchecked, as are films of Sb, Bi and compounds.", "properties": {"work of adhesion": {"bar": "missed, with an error in a change of 0.73 J/m² where at most 0.45 was allowed, and 73% of signs right where 80% were needed", "least_change_taken_as_resolved": "0.8 J/m²"}}, "failed": {"a work of adhesion's change between two substrates": "an error in a change of 0.68 J/m², against a bar of 0.45 and 0.60 for predicting no change"}}, "known_limit": "The work to part is the strained film's, while the metal's surface energy is the unstrained one. The contact angle, the cap on the work of adhesion and any interface energy therefore mix the two, and may be biased where the strain changes the film's area by over 5%, as it does in this cell. The size of that bias wasn't calculated.", "work_of_adhesion_J_per_m2": 0.72, "work_to_part_J_per_m2": 0.72, "work_to_part_before_sides_relax_J_per_m2": 0.94, "work_to_part_by_PET_MAD_J_per_m2": 0.42, "given_back_as_sides_relax_J_per_m2": {"film": 0.12, "ceramic": 0.1}, "contact_angle_degrees": 76, "metal_surface_energy_J_per_m2": 0.58, "ceramic_surface_energy_mean_of_both_faces_J_per_m2": 2.17, "first_layer_above_highest_ceramic_atom_angstrom": 2.49, "first_layer_to_nearest_ceramic_atom": {"Zn–O": {"least_angstrom": 2.14, "mean_angstrom": 2.95, "film_atoms": 13, "film_atoms_near_the_least": 4, "near_means_within_angstrom": 0.35}, "Zn–Al": {"least_angstrom": 2.98, "mean_angstrom": 3.21, "film_atoms": 13, "film_atoms_near_the_least": 11, "near_means_within_angstrom": 0.35}}, "in_the_top_angstrom_of_a_cell_of_the_bare_face": "4 O and 2 Al", "area_angstrom2": 73.0, "film_principal_strains": [0.0101, -0.0631], "angle_as_laid_between_film_shortest_in_plane_bond_and_face_shortest_repeat_degrees": 8.8, "k_mesh": [4, 3, 1], "electron_barrier_with_HSE06_edges_eV": 3.47, "ceramic_HSE06_gap_on_its_mesh_eV": 8.16, "barrier_range_over_the_middle_atoms_eV": 0.16, "barrier_definition": "The bulk's HSE06 conduction edge, lined up on the electrostatic potential at the slab's middle atoms, less the slab's r²SCAN+rVV10 Fermi level. The range is the span of those atoms' line-ups. That span is between single sites of a thin, relaxed slab, and isn't the mean's error. In 173 test designs the innermost atoms alone moved the mean by at most about 0.25 eV.", "bulk_HSE06_and_r2SCAN_edges_seconds_on_16_CPUs": 27, "structure_relaxed_by_PET_MAD": {"cell_angstrom": [[4.752, 5.12, 0.0], [-9.504, 5.12, 0.0], [0.0, 0.0, 30.049]], "elements": ["O", "O", "O", "O", "O", "O", "Al", "Al", "Al", "Al", "Al", "Al", "O", "O", "O", "O", "O", "O", "Al", "Al", "Al", "Al", "Al", "Al", "O", "O", "O", "O", "O", "O", "O", "O", "O", "O", "O", "O", "Al", "Al", "Al", "Al", "Al", "Al", "O", "O", "O", "O", "O", "O", "Al", "Al", "Al", "Al", "Al", "Al", "O", "O", "O", "O", "O", "O", "O", "O", "O", "O", "O", "O", "Al", "Al", "Al", "Al", "Al", "Al", "O", "O", "O", "O", "O", "O", "Al", "Al", "Al", "Al", "Al", "Al", "O", "O", "O", "O", "O", "O", "Zn", "Zn", "Zn", "Zn", "Zn", "Zn", "Zn", "Zn", "Zn", "Zn", "Zn", "Zn", "Zn", "Zn", "Zn", "Zn", "Zn", "Zn", "Zn", "Zn", "Zn", "Zn", "Zn", "Zn", "Zn", "Zn", "Zn", "Zn", "Zn", "Zn", "Zn", "Zn", "Zn", "Zn", "Zn", "Zn", "Zn", "Zn", "Zn", "Zn", "Zn", "Zn", "Zn", "Zn", "Zn", "Zn", "Zn", "Zn", "Zn", "Zn", "Zn", "Zn"], "positions_angstrom": [[-3.142, 9.134, 5.5], [1.61, 4.013, 5.5], [-3.142, 4.013, 5.5], [-3.987, 6.573, 5.5], [0.765, 1.453, 5.5], [0.765, 6.573, 5.5], [-2.511, 5.68, 5.905], [-7.263, 5.68, 5.905], [2.241, 5.68, 5.905], [-4.618, 8.24, 5.905], [0.134, 3.12, 5.905], [-4.618, 3.12, 5.905], [-5.682, 4.595, 6.42], [3.822, 4.595, 6.42], [-0.93, 4.595, 6.42], [-1.447, 7.155, 6.42], [-6.199, 7.155, 6.42], [-1.447, 2.035, 6.42], [-2.361, 8.597, 7.186], [2.391, 3.477, 7.186], [-2.361, 3.477, 7.186], [-4.768, 6.037, 7.186], [-0.016, 0.916, 7.186], [-0.016, 6.037, 7.186], [-3.11, 5.297, 7.635], [-7.862, 5.297, 7.635], [1.642, 5.297, 7.635], [-4.019, 7.857, 7.635], [0.733, 2.736, 7.635], [-4.019, 2.736, 7.635], [-0.738, 6.122, 8.912], [-5.49, 6.122, 8.912], [-0.738, 1.002, 8.912], [-6.391, 3.562, 8.912], [3.113, 3.562, 8.912], [-1.639, 3.562, 8.912], [-4.75, 7.911, 9.304], [0.002, 2.791, 9.304], [-4.75, 2.791, 9.304], [-2.378, 5.351, 9.304], [-7.13, 5.351, 9.304], [2.374, 5.351, 9.304], [-3.296, 6.793, 9.998], [1.456, 1.672, 9.998], [1.456, 6.793, 9.998], [-3.832, 9.353, 9.998], [0.92, 4.233, 9.998], [-3.832, 4.233, 9.998], [-4.754, 5.676, 10.689], [0.005, 0.557, 10.687], [0.001, 5.677, 10.689], [-2.377, 8.238, 10.686], [2.379, 3.116, 10.684], [-2.38, 3.118, 10.683], [-0.736, 7.467, 11.085], [-5.488, 7.467, 11.09], [-0.738, 2.348, 11.087], [-6.394, 4.907, 11.087], [3.114, 4.91, 11.087], [-1.641, 4.906, 11.088], [-3.092, 8.297, 12.374], [1.65, 3.184, 12.382], [-3.101, 3.174, 12.38], [-4.035, 5.728, 12.383], [-8.779, 5.758, 12.392], [0.719, 5.735, 12.388], [-7.127, 4.975, 12.8], [2.376, 5.003, 12.783], [-2.387, 5.001, 12.784], [-4.732, 7.544, 12.794], [-0.001, 2.434, 12.781], [-0.015, 7.552, 12.79], [-5.683, 3.861, 13.582], [-5.683, 8.984, 13.566], [-0.935, 3.853, 13.566], [-1.45, 6.418, 13.58], [-6.205, 6.42, 13.577], [-1.432, 1.301, 13.585], [-2.466, 7.909, 14.169], [2.325, 2.785, 14.104], [-2.444, 2.779, 14.115], [-4.69, 5.359, 14.174], [0.094, 0.216, 14.142], [0.051, 5.333, 14.166], [-7.904, 4.469, 14.49], [1.624, 4.478, 14.494], [-3.159, 4.446, 14.503], [-3.988, 7.031, 14.488], [0.781, 1.938, 14.533], [0.773, 7.031, 14.485], [-4.221, 12.668, 16.586], [-5.279, 10.419, 17.394], [-1.644, 13.192, 17.447], [-5.452, 14.837, 17.102], [-6.715, 12.475, 17.372], [-2.922, 15.158, 16.584], [-7.962, 14.566, 16.622], [-9.175, 12.082, 16.58], [-9.589, 16.34, 17.245], [-10.665, 14.041, 17.058], [-6.934, 16.83, 17.303], [-12.19, 15.975, 17.432], [-13.273, 13.62, 17.017], [-3.895, 14.148, 19.111], [-5.051, 11.816, 19.639], [-1.427, 14.557, 19.827], [-5.362, 16.119, 19.579], [-6.474, 13.792, 19.806], [-7.635, 11.437, 19.847], [-7.958, 15.732, 19.707], [-8.982, 13.362, 19.026], [-9.421, 17.709, 19.571], [-10.49, 15.301, 19.712], [-11.56, 12.985, 19.788], [-2.508, 12.213, 19.891], [-13.096, 14.937, 19.753], [-3.829, 12.752, 22.179], [-4.926, 10.389, 22.179], [-1.27, 13.146, 22.179], [-5.291, 14.721, 22.179], [-6.388, 12.358, 22.179], [-2.732, 15.115, 22.179], [-7.85, 14.328, 22.179], [-8.947, 11.964, 22.179], [-9.312, 16.297, 22.179], [-10.409, 13.934, 22.179], [-6.753, 16.691, 22.179], [-11.871, 15.903, 22.179], [-12.968, 13.54, 22.179], [-3.951, 14.196, 24.549], [-5.048, 11.833, 24.549], [-1.392, 14.59, 24.549], [-5.413, 16.166, 24.549], [-6.51, 13.802, 24.549], [-7.606, 11.439, 24.549], [-7.972, 15.772, 24.549], [-9.068, 13.408, 24.549], [-9.434, 17.741, 24.549], [-10.531, 15.378, 24.549], [-11.627, 13.015, 24.549], [-2.489, 12.227, 24.549], [-13.09, 14.984, 24.549]]}, "structure_relaxed_by_DFT": {"cell_angstrom": [[4.752, 5.12, 0.0], [-9.504, 5.12, 0.0], [0.0, 0.0, 30.049]], "elements": ["O", "O", "O", "O", "O", "O", "Al", "Al", "Al", "Al", "Al", "Al", "O", "O", "O", "O", "O", "O", "Al", "Al", "Al", "Al", "Al", "Al", "O", "O", "O", "O", "O", "O", "O", "O", "O", "O", "O", "O", "Al", "Al", "Al", "Al", "Al", "Al", "O", "O", "O", "O", "O", "O", "Al", "Al", "Al", "Al", "Al", "Al", "O", "O", "O", "O", "O", "O", "O", "O", "O", "O", "O", "O", "Al", "Al", "Al", "Al", "Al", "Al", "O", "O", "O", "O", "O", "O", "Al", "Al", "Al", "Al", "Al", "Al", "O", "O", "O", "O", "O", "O", "Zn", "Zn", "Zn", "Zn", "Zn", "Zn", "Zn", "Zn", "Zn", "Zn", "Zn", "Zn", "Zn", "Zn", "Zn", "Zn", "Zn", "Zn", "Zn", "Zn", "Zn", "Zn", "Zn", "Zn", "Zn", "Zn", "Zn", "Zn", "Zn", "Zn", "Zn", "Zn", "Zn", "Zn", "Zn", "Zn", "Zn", "Zn", "Zn", "Zn", "Zn", "Zn", "Zn", "Zn", "Zn", "Zn", "Zn", "Zn", "Zn", "Zn", "Zn", "Zn"], "positions_angstrom": [[-3.142, 9.134, 5.5], [1.61, 4.013, 5.5], [-3.142, 4.013, 5.5], [-3.987, 6.573, 5.5], [0.765, 1.453, 5.5], [0.765, 6.573, 5.5], [-2.511, 5.68, 5.905], [-7.263, 5.68, 5.905], [2.241, 5.68, 5.905], [-4.618, 8.24, 5.905], [0.134, 3.12, 5.905], [-4.618, 3.12, 5.905], [-5.682, 4.595, 6.42], [3.822, 4.595, 6.42], [-0.93, 4.595, 6.42], [-1.447, 7.155, 6.42], [-6.199, 7.155, 6.42], [-1.447, 2.035, 6.42], [-2.361, 8.597, 7.186], [2.391, 3.477, 7.186], [-2.361, 3.477, 7.186], [-4.768, 6.037, 7.186], [-0.016, 0.916, 7.186], [-0.016, 6.037, 7.186], [-3.11, 5.297, 7.635], [-7.862, 5.297, 7.635], [1.642, 5.297, 7.635], [-4.019, 7.857, 7.635], [0.733, 2.736, 7.635], [-4.019, 2.736, 7.635], [-0.738, 6.122, 8.912], [-5.49, 6.122, 8.912], [-0.738, 1.002, 8.912], [-6.391, 3.562, 8.912], [3.113, 3.562, 8.912], [-1.639, 3.562, 8.912], [-4.75, 7.911, 9.304], [0.002, 2.791, 9.304], [-4.75, 2.791, 9.304], [-2.378, 5.351, 9.304], [-7.13, 5.351, 9.304], [2.374, 5.351, 9.304], [-3.296, 6.793, 9.998], [1.456, 1.672, 9.998], [1.456, 6.793, 9.998], [-3.832, 9.353, 9.998], [0.92, 4.233, 9.998], [-3.832, 4.233, 9.998], [-4.754, 5.673, 10.69], [0.005, 0.556, 10.691], [0.0, 5.675, 10.688], [-2.377, 8.235, 10.689], [2.378, 3.113, 10.689], [-2.378, 3.115, 10.689], [-0.735, 7.465, 11.076], [-5.485, 7.466, 11.08], [-0.735, 2.347, 11.078], [-6.395, 4.905, 11.078], [3.115, 4.908, 11.075], [-1.641, 4.904, 11.079], [-3.092, 8.294, 12.365], [1.656, 3.184, 12.373], [-3.097, 3.167, 12.375], [-4.032, 5.718, 12.366], [-8.781, 5.752, 12.378], [0.723, 5.732, 12.368], [-7.132, 4.976, 12.796], [2.386, 4.998, 12.778], [-2.385, 4.99, 12.785], [-4.734, 7.545, 12.791], [0.007, 2.43, 12.784], [-0.012, 7.554, 12.787], [-5.681, 3.858, 13.57], [-5.678, 8.986, 13.555], [-0.933, 3.857, 13.558], [-1.452, 6.416, 13.562], [-6.201, 6.419, 13.552], [-1.433, 1.301, 13.568], [-2.472, 7.91, 14.16], [2.329, 2.785, 14.11], [-2.448, 2.771, 14.124], [-4.684, 5.356, 14.136], [0.097, 0.222, 14.142], [0.062, 5.336, 14.112], [-7.896, 4.478, 14.471], [1.62, 4.492, 14.47], [-3.162, 4.448, 14.487], [-3.987, 7.024, 14.46], [0.783, 1.942, 14.497], [0.766, 7.019, 14.467], [-4.034, 12.691, 16.613], [-5.105, 10.402, 17.272], [-1.463, 13.16, 17.185], [-5.31, 14.782, 17.136], [-6.538, 12.428, 17.144], [-2.799, 15.131, 16.549], [-7.863, 14.488, 16.631], [-9.018, 12.062, 16.629], [-9.418, 16.328, 17.198], [-10.479, 13.99, 17.087], [-6.789, 16.766, 17.141], [-12.006, 15.925, 17.152], [-13.1, 13.57, 17.134], [-3.994, 14.205, 19.407], [-5.108, 11.863, 19.547], [-1.484, 14.596, 19.563], [-5.443, 16.181, 19.52], [-6.569, 13.824, 19.514], [-7.672, 11.455, 19.493], [-8.017, 15.784, 19.512], [-9.093, 13.423, 19.382], [-9.501, 17.754, 19.515], [-10.578, 15.374, 19.556], [-11.671, 13.03, 19.543], [-2.563, 12.241, 19.564], [-13.156, 14.996, 19.521], [-3.888, 12.764, 21.906], [-4.984, 10.4, 21.906], [-1.329, 13.158, 21.906], [-5.35, 14.733, 21.906], [-6.446, 12.37, 21.906], [-2.791, 15.127, 21.906], [-7.908, 14.339, 21.906], [-9.005, 11.976, 21.906], [-9.371, 16.309, 21.906], [-10.467, 13.945, 21.906], [-6.812, 16.702, 21.906], [-11.93, 15.915, 21.906], [-13.026, 13.551, 21.906], [-4.009, 14.208, 24.276], [-5.106, 11.844, 24.276], [-1.45, 14.602, 24.276], [-5.472, 16.177, 24.276], [-6.568, 13.814, 24.276], [-7.665, 11.451, 24.276], [-8.03, 15.783, 24.276], [-9.127, 13.42, 24.276], [-9.493, 17.753, 24.276], [-10.589, 15.39, 24.276], [-11.686, 13.026, 24.276], [-2.547, 12.238, 24.276], [-13.148, 14.996, 24.276]]}, "run_times": ["search of a film's placings with PET-MAD (142 atoms): 264 s on 16 vCPUs (AMD EPYC).", "r²SCAN+rVV10 relaxation of a slab, 5 runs (52 to 142 atoms): 78 to 1,638 s each on 16 vCPUs (AMD EPYC, Intel Xeon).", "r²SCAN+rVV10 levels of a slab (142 atoms): 76 s on 16 vCPUs (AMD EPYC)."]}